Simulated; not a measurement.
{"title": "H₂O forming from OH and a neighbouring OH, on bare amorphous Al₂O₃ (after 2 HBr)", "sort": "an anion's removal by a neighbour's proton", "process": "chemical etching, by neutral molecules or atoms in a vacuum, with no ions, light or solvent", "equation": "*OH + *OH → *O + H₂O(g)", "notation": "A star marks an atom that is bound to the rest of the solid, a dot a dangling bond, and (g) one molecule or atom in the gas.", "surface": "bare amorphous Al₂O₃. The surface had already been through *Al + *O + HBr(g) → *Al–Br + *O–H. Then came *Al + *O + HBr(g) → *Al–Br + *O–H. Each earlier step gave the lowest such product that a search found, whatever its barrier.", "series": [{"series": "An anion takes a neighbour's proton and leaves (the earlier steps: 2 × HBr)", "what_changes": "the surface and its site", "here": "bare amorphous Al₂O₃; OH"}], "method": {"slab": "The slab was cut from a glass that the learned potential PET-MAD-S 1.6 quenched from the melt, and that r²SCAN+rVV10 relaxed to zero stress. Its lower part is held, and carries three split water molecules. That potential placed the water, and annealed the slab, and r²SCAN+rVV10 then chose among several forms. For this record DFT relaxed all but the 52 held atoms of the slab's 103 (Al₃₆H₈O₅₇Br₂), in a periodic cell of 10.36 by 10.70 Å at 90° (1.11 nm²) that is 25 Å high. The cell's sides and the held atoms' places were set beforehand, with our DFT code, another plane-wave PAW code.", "dft": "Plane-wave PAW DFT in VASP 6.6.1, with a cutoff of 500 eV, the Γ point alone, Gaussian smearing of 0.01 eV and a dipole correction. Each gas is one molecule in a box, at the same cutoff. The PAW datasets are VASP's Al, Br_GW, H_GW and O_GW_new, whose projectors are applied in real space on slabs. Structures were converged on r²SCAN+rVV10's own forces, to 0.03 eV/Å unless a doubt says otherwise, by our optimiser, in which a learned potential only chooses the next point. Each energy is then a single point from a fresh start, with its total moment held at a whole number. Where a closed shell on a slab had orbitals that polarise easily, or a narrow gap, a start with opposed moments was tried too, and a triplet if that won, if the gap was narrow or, in r²SCAN+rVV10, if one atom had filled and empty levels close together. A molecule with a small gap was tried at other total moments. Other methods began from r²SCAN+rVV10's moments, and on a slab kept an open shell's total. The lowest state is given, and that search can miss a lower one. The values in HSE06-D3(BJ), rev-vdW-DF2 and RPBE are such single points on r²SCAN+rVV10's structures, and not those methods' own minima or saddles. RPBE has no dispersion term, so can put a state that dispersion binds, as it does a large adsorbed molecule, far too high. Short launches in RPBE start each run, seed its spins, and print the charges of r²SCAN+rVV10's orbitals, which they then hold still. Their energies and forces, of which VASP can warn, aren't used. HSE06's exact exchange is on VASP's coarser grid (PRECFOCK = Fast), which by an estimate puts about 1% of such cases off by 0.02 to 0.05 eV, or over 10% of a small value.", "search": "Paths were searched with the potential PET-MAD (PET-MAD-S 1.6, learned from r²SCAN without spin), with D3(BJ) added. From 2 choices of reacting atoms it relaxed 99 poses with the bonds half made, tried to climb from 7 of them to saddles, and drove the bonds from 10 other starts, and found 15 paths, repeats included. 5 of the lowest paths were then tried in DFT. The record gives the lowest, preferring those without side reactions. Each saddle has a negative curvature in DFT, and was followed down on both sides. A lower path, or another reaction altogether, may exist. Beside those counts, a second search from 25 new starts, with another learned potential, offered DFT two further paths. The path that is given came from it. The lowest product was also sought by a second search, from new starts.", "zero_point_terms": "They are harmonic, from the vibrations of 14 atoms at and around the reacting bonds, with all the others held. DFT's are from central differences of 0.03 Å, which soften the turning of an X–H, so that a free H₂'s or HF's reads up to about 200i cm⁻¹. "}, "known_errors": ["This sort of step hasn't been checked against measurements. Where 17 saddles from the same search were set against experiments, mostly for small molecules on silicon and metals, r²SCAN+rVV10's energy from the gas was off by 0.38 eV on average (70% of their mean size), and too low in 16. These checks, and any counts of repeated searches, are from calculations in our DFT code, another code. The quickest 26 of 28 steps that were searched afresh in both codes had the same sort of outcome, though in one a search found only a part of the path. Their r²SCAN+rVV10 barriers and other energies differed by a mean 0.018 eV (under 2%), and by at most 0.05 eV but for two reaction energies (0.13 and 0.28 eV), whose searches probably found different products. The other 2 weren't compared.", "In a random 44 steps with a whole barrier, a harder search from another seed moved that by a mean 0.04 eV (3%), and lowered no highest saddle by over 0.05 eV, but in two it found only a barrier 0.3 or 0.5 eV (5 or 48%) higher. Of eight with a partial or stray path, it lowered one by 1.05 eV (75% of those barriers' mean). Of 11 with no barrier, it gave a saddle in one. ", "Energies are electronic ones, extrapolated to no smearing, with no zero-point, thermal or entropy terms and no spin–orbit coupling. They hold for this slab and coverage, and the slab's size wasn't varied for this case.", "A surface that earlier steps prepared may not be in its lowest form. "], "doubts": ["This is one patch of 1.1 nm² of one glass, whose sites differ from each other and from other patches'."], "reacting_bonds": {"mechanism_searched": "A proton moves from OH to OH, which leaves as H₂O.", "site_and_mechanism": "directly", "bonds_to_form": ["O71–H103"], "bonds_to_break": ["O90–H103"], "bonds_free_to_break_or_stay": ["O71–Al88", "O71–Al89"]}, "outcome": "One saddle was found on the path. The step's largest rise is from the surface before the step to the products apart. Once what leaves is taken away, Br100 moves by 2.7 Å and bonds to Al89. No path with both motions was calculated, and one may rise higher.", "values": [{"quantity": "barrier", "definition": "The energy of the saddle less that of the surface before the step.", "eV": {"r²SCAN+rVV10": 1.48, "HSE06-D3(BJ)": 1.44, "rev-vdW-DF2": 1.41, "RPBE": 1.24}, "agreement": "The slab's 3 methods with dispersion span 0.07 eV, or 5% of r²SCAN+rVV10's value.", "zero_point_term_to_add_eV": {"r²SCAN+rVV10": 0.0}}, {"quantity": "reverse barrier", "definition": "The energy of the saddle less that of the path's end.", "eV": {"r²SCAN+rVV10": 0.23, "HSE06-D3(BJ)": 0.21, "rev-vdW-DF2": 0.22, "RPBE": 0.06}, "agreement": "The slab's 3 methods with dispersion span 0.02 eV, or 9% of r²SCAN+rVV10's value.", "zero_point_term_to_add_eV": {"r²SCAN+rVV10": -0.02}}, {"quantity": "largest rise", "definition": "Each method's own largest rise from one state to a later one, between the reactants and the products, among the states that it calculated. In r²SCAN+rVV10 it's from the surface before the step to the products apart. In r²SCAN+rVV10 its surface after the step lies 0.36 eV above the lowest product found, so a better way to the gas may need up to that much less.", "eV": {"r²SCAN+rVV10": 2.54, "HSE06-D3(BJ)": 2.37, "rev-vdW-DF2": 2.35, "RPBE": 2.04}, "agreement": "The slab's 3 methods with dispersion span 0.19 eV, or 7% of r²SCAN+rVV10's value.", "zero_point_term_to_add_eV": {"r²SCAN+rVV10": -0.12}}, {"quantity": "reaction energy", "definition": "The energy of the products apart less that of the surface before the step. It's negative where the step releases energy. The surface after was relaxed from this path's end, and may not be in its lowest form.", "eV": {"r²SCAN+rVV10": 2.54, "HSE06-D3(BJ)": 2.37, "rev-vdW-DF2": 2.35, "RPBE": 2.04}, "agreement": "The slab's 3 methods with dispersion agree on the sign, and span 0.19 eV, or 7% of r²SCAN+rVV10's value. RPBE, without dispersion, has the same sign as r²SCAN+rVV10.", "zero_point_term_to_add_eV": {"r²SCAN+rVV10": -0.12}}, {"quantity": "reaction energy to the lowest product found", "definition": "The same equation's energy, to the lowest product of a separate search over sites and conformers, which a learned potential proposed and DFT relaxed. No path to that product was calculated. This case's series take this value. Its route or site: directly. In it Al88 is bonded to O82, O61, O56, O50 and Br100; Al89 is bonded to O90, O81, O78, O56 and Br100; O90 is bonded to Al89, Al75 and Al54. The lowest product also has O50–Al88, O56–Al88 and Al89–Br100 formed, which its energy includes. r²SCAN+rVV10 chose that product, and in RPBE the record's other one is lower.", "eV": {"HSE06-D3(BJ)": 1.96, "rev-vdW-DF2": 2.09, "RPBE": 2.1}}, {"quantity": "reaction energy before anything leaves", "definition": "The energy of the path's end less that of the surface before the step.", "eV": {"r²SCAN+rVV10": 1.25, "HSE06-D3(BJ)": 1.23, "rev-vdW-DF2": 1.2, "RPBE": 1.18}, "agreement": "The slab's 3 methods with dispersion agree on the sign, and span 0.05 eV, or 4% of r²SCAN+rVV10's value. RPBE, without dispersion, has the same sign as r²SCAN+rVV10.", "zero_point_term_to_add_eV": {"r²SCAN+rVV10": 0.02}}, {"quantity": "desorption energy of what leaves", "definition": "The energy of the products apart less that of the path's end. It includes the surface's relaxation afterwards, and no barrier to it was searched for. In r²SCAN+rVV10 its surface after the step lies 0.36 eV above the lowest product found, so a better way to the gas may need up to that much less.", "eV": {"r²SCAN+rVV10": 1.29, "HSE06-D3(BJ)": 1.14, "rev-vdW-DF2": 1.16, "RPBE": 0.86}, "agreement": "The slab's 3 methods with dispersion agree on the sign, and span 0.15 eV, or 12% of r²SCAN+rVV10's value. RPBE, without dispersion, has the same sign as r²SCAN+rVV10.", "zero_point_term_to_add_eV": {"r²SCAN+rVV10": -0.14}}], "rate_constants": {"about": "log₁₀ of rates in s⁻¹ over one saddle at one site, by harmonic transition-state theory. Each takes its method's energies, and r²SCAN+rVV10's quantum vibrations of the atoms that the zero-point terms cover, with those under 50 cm⁻¹ raised to that. The spread is that of the methods with dispersion. It isn't the whole error, since tunnelling, other paths, anharmonic motion and the other atoms' entropy are left out. None is given where a barrier is too low for the theory, or from a molecule that the method binds by under 3kT. They haven't been checked against measurements, and aren't rates of growth or etching.", "tables": [{"of": "From the surface before the step over the saddle. The products lie above this saddle, so the whole step can be far slower.", "rates": [{"celsius": 25, "log10_per_second": {"r²SCAN+rVV10": -12.1, "HSE06-D3(BJ)": -11.4, "rev-vdW-DF2": -11.0, "RPBE": -8.1}, "spread_in_decades": 1.1}, {"celsius": 250, "log10_per_second": {"r²SCAN+rVV10": -1.2, "HSE06-D3(BJ)": -0.8, "rev-vdW-DF2": -0.6, "RPBE": 1.1}, "spread_in_decades": 0.6}, {"celsius": 600, "log10_per_second": {"r²SCAN+rVV10": 4.6, "HSE06-D3(BJ)": 4.8, "rev-vdW-DF2": 4.9, "RPBE": 5.9}, "spread_in_decades": 0.3}]}, {"of": "Backwards from the path's end over the saddle.", "rates": [{"celsius": 25, "log10_per_second": {"r²SCAN+rVV10": 9.3, "HSE06-D3(BJ)": 9.5, "rev-vdW-DF2": 9.4, "RPBE": null}, "spread_in_decades": 0.2}, {"celsius": 250, "log10_per_second": {"r²SCAN+rVV10": 11.0, "HSE06-D3(BJ)": 11.1, "rev-vdW-DF2": 11.1, "RPBE": null}, "spread_in_decades": 0.1}, {"celsius": 600, "log10_per_second": {"r²SCAN+rVV10": 11.9, "HSE06-D3(BJ)": 12.0, "rev-vdW-DF2": 12.0, "RPBE": null}, "spread_in_decades": 0.1}]}]}, "states": {"about": "All of these are r²SCAN+rVV10's, unless a key names another method. An atom's number is its place in the cell, and a bonded neighbour is any atom within about 1.3 times the sum of the covalent radii, which at a saddle can be a mere contact. Energies count from the surface before the step, with any arriving gas far away. An imaginary wavenumber is from DFT's curvature along a direction that the optimiser's model gave, so its size is roughly a lower limit. Stiff vibrations are the harmonic ones above 1300 cm⁻¹, of the atoms around the reacting bonds alone. A slab's gap and edges are those of the whole thin slab at its k-points, surface states and underside included, so they aren't the material's own. Where a molecule has no bound empty level, its LUMO is a state of its box. The dipole is the whole cell's, and is positive where its positive end is on top. Bader's charges are from VASP's smooth valence density, in basins that critic2 found, and in tests lay up to 0.23 e from those of our DFT code (about 6% of Si's, and 10% of H's). ", "in_order": [{"state": "the surface before the step", "is": "a minimum", "energy_eV": 0.0, "lengths_Å": {"O71–H103": 2.5, "O90–H103": 0.98, "O71–Al88": 1.83, "O71–Al89": 1.89}, "stiff_vibrations_per_cm": [3540, 3804], "bonded_neighbours_Å": {"O71": "H101 0.96, Al88 1.83, Al89 1.89", "Al88": "O82 1.69, O61 1.78, O71 1.83, Br100 2.29", "Al89": "O56 1.77, O78 1.84, O90 1.84, O81 1.87, O71 1.89", "O90": "H103 0.98, Al89 1.84, Al75 1.88, Al54 2.39", "H103": "O90 0.98"}, "bader_charges_e": {"O71": -1.5, "Al88": 2.45, "Al89": 2.51, "O90": -1.53, "H103": 0.66}, "gap_eV": {"r²SCAN+rVV10": 4.35, "HSE06-D3(BJ)": 5.15}, "band_edges_from_the_vacuum_eV": {"r²SCAN+rVV10": {"highest_filled": -7.49, "lowest_empty": -3.14}, "HSE06-D3(BJ)": {"highest_filled": -8.06, "lowest_empty": -2.91}}, "dipole_e_Å": -0.79}, {"state": "the path's start", "is": "a minimum", "energy_eV": 0.0, "lengths_Å": {"O71–H103": 2.5, "O90–H103": 0.98, "O71–Al88": 1.83, "O71–Al89": 1.89}}, {"state": "the saddle", "is": "a saddle", "energy_eV": 1.48, "lengths_Å": {"O71–H103": 0.98, "O90–H103": 2.2, "O71–Al88": 1.93, "O71–Al89": 2.77}, "angles_deg": {"O90–H103–O71": 108, "Al88–O71–H103": 104, "Al89–O71–H103": 76}, "stiff_vibrations_per_cm": [1566, 3521, 3721], "bonded_neighbours_Å": {"O71": "H101 0.97, H103 0.98, Al88 1.93", "Al88": "O82 1.67, O61 1.75, O71 1.93, Br100 2.27", "Al89": "O56 1.73, O90 1.74, O81 1.77, O78 1.82", "O90": "Al89 1.74, Al75 1.83, Al54 1.97", "H103": "O71 0.98"}, "bader_charges_e": {"O71": -1.4, "Al88": 2.44, "Al89": 2.48, "O90": -1.65, "H103": 0.71}, "gap_eV": {"r²SCAN+rVV10": 4.23, "HSE06-D3(BJ)": 5.0}, "dipole_e_Å": -0.53}, {"state": "the path's end", "is": "a minimum", "energy_eV": 1.25, "lengths_Å": {"O71–H103": 0.97, "O90–H103": 3.55, "O71–Al88": 1.91, "O71–Al89": 2.62}, "stiff_vibrations_per_cm": [1609, 3057, 3714], "bonded_neighbours_Å": {"O71": "H103 0.97, H101 1.00, Al88 1.91", "Al88": "O82 1.68, O61 1.76, O71 1.91, Br100 2.25", "Al89": "O90 1.73, O56 1.75, O81 1.79, O78 1.83", "O90": "Al89 1.73, Al75 1.80, Al54 1.92", "H103": "O71 0.97"}, "bader_charges_e": {"O71": -1.4, "Al88": 2.44, "Al89": 2.48, "O90": -1.65, "H103": 0.69}, "gap_eV": {"r²SCAN+rVV10": 4.19, "HSE06-D3(BJ)": 4.97}, "dipole_e_Å": -0.78}, {"state": "the surface after the step", "is": "a minimum", "bonded_neighbours_Å": {"Al88": "O82 1.64, O61 1.72, Br100 2.25", "Al89": "O90 1.74, O56 1.78, O81 1.80, O78 1.84, Br100 2.80", "O90": "Al89 1.74, Al75 1.78, Al54 1.89"}, "bader_charges_e": {"Al88": 2.4, "Al89": 2.48, "O90": -1.66}, "gap_eV": {"r²SCAN+rVV10": 4.1, "HSE06-D3(BJ)": 4.88}, "band_edges_from_the_vacuum_eV": {"r²SCAN+rVV10": {"highest_filled": -7.04, "lowest_empty": -2.93}, "HSE06-D3(BJ)": {"highest_filled": -7.6, "lowest_empty": -2.72}}, "dipole_e_Å": -0.65, "other_bonds_since_the_reactants": "Al89–Br100 formed"}, {"state": "the leaving gas", "is": "a molecule of H₂O", "lengths_Å": {"O71–H103": 0.96}, "stiff_vibrations_per_cm": [1636, 3785, 3888], "bonded_neighbours_Å": {"O71": "H101 0.96, H103 0.96", "H103": "O71 0.96"}, "bader_charges_e": {"O71": -1.25, "H103": 0.62}, "homo_lumo_gap_eV": {"r²SCAN+rVV10": 7.19, "HSE06-D3(BJ)": 7.96}}]}, "structures": {"about": "Positions in Å of the reacting groups and the atoms that hold them, with the vacuum along +z. The minima and saddles are r²SCAN+rVV10's. The slab is periodic in its plane, so two bonded atoms may be printed a cell apart.", "the path's start": "Al54 10.00 4.61 13.76; O56 8.54 5.65 13.51; O61 11.05 5.59 14.78; O71 8.80 6.86 15.98; Al75 8.66 2.54 15.08; O78 6.46 7.09 14.84; O81 6.09 4.67 14.91; O82 11.54 8.10 15.60; Al88 10.62 6.76 16.05; Al89 7.64 5.70 15.03; O90 8.64 4.31 15.71; Br100 10.93 5.63 18.03; H101 8.40 7.64 16.37; H103 9.12 4.44 16.55", "the saddle": "Al54 9.91 4.66 13.91; O56 8.54 5.87 13.45; O61 11.09 5.63 14.82; O71 9.09 6.80 16.58; Al75 8.70 2.63 15.09; O78 6.50 6.99 14.87; O81 5.94 4.58 14.84; O82 11.58 8.17 15.66; Al88 10.97 6.71 16.20; Al89 7.49 5.46 14.76; O90 8.70 4.42 15.44; Br100 11.63 5.73 18.14; H101 8.82 7.52 17.18; H103 8.89 5.94 17.02", "the path's end": "Al54 9.91 4.66 13.91; O56 8.53 5.91 13.46; O61 11.09 5.64 14.83; O71 9.00 7.34 15.99; Al75 8.72 2.63 15.08; O78 6.48 7.02 14.86; O81 5.99 4.60 14.84; O82 11.62 8.16 15.64; Al88 10.81 6.78 16.14; Al89 7.52 5.51 14.83; O90 8.72 4.40 15.40; Br100 10.81 5.97 18.25; H101 8.92 8.07 15.31; H103 8.63 7.64 16.84"}, "run_times": ["search for the lowest product with the learned potential PET-MAD and D3(BJ), 3 runs (101 to 103 atoms): 338 to 436 s each on 16 vCPUs (AMD EPYC).", "r²SCAN+rVV10 relaxation in VASP, with the learned potential PET-MAD choosing the steps, 11 runs (99 to 103 atoms): 169 to 632 s each on 32 vCPUs (AMD EPYC, Intel Xeon).", "r²SCAN+rVV10 single point in VASP, after a rough start in RPBE, 16 runs (99 to 103 atoms): 153 to 1,225 s each on 32 vCPUs (AMD EPYC, Intel Xeon).", "r²SCAN+rVV10 relaxation of a molecule in VASP, with the learned potential PET-MAD choosing the steps, 2 runs (2 to 3 atoms): 61 to 85 s each on 8 vCPUs (AMD EPYC, Intel Xeon).", "r²SCAN+rVV10 single point of a molecule in VASP, after a rough start in RPBE, 2 runs (2 to 3 atoms): 87 to 95 s each on 8 vCPUs (AMD EPYC, Intel Xeon).", "relaxations with the learned potential PET-MAD and D3(BJ), 2 runs (100 to 103 atoms): 59 to 403 s each on 8 vCPUs (AMD EPYC, Intel Xeon).", "search for the step's paths with the learned potential PET-MAD and D3(BJ) (103 atoms): 2,791 s on 16 vCPUs (AMD EPYC).", "starts for a second search with the learned potential PET-MAD and D3(BJ) (103 atoms): 473 s on 8 vCPUs (AMD EPYC).", "searches for saddles and their ends with a learned potential, and not DFT (103 atoms): 20 s on one shared H100.", "single points on a second search's paths with the learned potential PET-MAD and D3(BJ) (103 atoms): 151 s on 4 vCPUs (Intel Xeon).", "r²SCAN+rVV10 search for saddles and their ends in VASP, with the learned potential PET-MAD choosing the steps (103 atoms): 23,396 s on 32 vCPUs (Intel Xeon).", "first guesses at the step's saddles with the learned potential PET-MAD and D3(BJ) (103 atoms): 285 s on 16 vCPUs (Intel Xeon).", "relaxations with a learned potential, and not DFT (100 atoms): 10 s on one shared H100.", "checks of the proposed structures with the learned potential PET-MAD and D3(BJ) (103 atoms): 34 s on 8 vCPUs (Intel Xeon).", "rev-vdW-DF2 single point in VASP, after a rough start in RPBE, 5 runs (100 to 103 atoms): 133 to 204 s each on 16 vCPUs (AMD EPYC).", "RPBE single point in VASP, after a rough start in RPBE, 5 runs (100 to 103 atoms): 105 to 175 s each on 16 vCPUs (AMD EPYC, Intel Xeon).", "HSE06-D3(BJ) single point in VASP, after a rough start in RPBE, 5 runs (100 to 103 atoms): 204 to 615 s each on 32 vCPUs (AMD EPYC, Intel Xeon).", "rev-vdW-DF2 single point of a molecule in VASP, after a rough start in RPBE (3 atoms): 35 s on 8 vCPUs (AMD EPYC).", "RPBE single point of a molecule in VASP, after a rough start in RPBE (3 atoms): 18 s on 8 vCPUs (Intel Xeon).", "HSE06-D3(BJ) single point of a molecule in VASP, after a rough start in RPBE (3 atoms): 22 s on 8 vCPUs (Intel Xeon).", "r²SCAN+rVV10 force constants by finite differences in VASP, 4 runs (100 to 103 atoms): 3,142 to 16,168 s each on 32 vCPUs (AMD EPYC, Intel Xeon).", "r²SCAN+rVV10 force constants by finite differences in VASP (3 atoms): 406 s on 8 vCPUs (Intel Xeon)."]}